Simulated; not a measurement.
{"formula": "SrAg3Ga2", "space_group": "P6/mmm", "property": "relaxed structure and formation energy", "method": {"name": "r²SCAN", "program": "dft", "known_error": "On alloys and other crystals with few anions or none in our tests, it missed measured formation enthalpies by 0.05 eV per atom and volumes by 1.5% on average. Its competing phases and elements may have used any of our builds. Put on one zero, their energies agreed within 0.13 meV per atom in nine of ten, but about one magnetic run in fifty ended in another state."}, "notes": ["A learned potential took the relaxation's first steps, and DFT finished it. No distortion of lower symmetry was looked for, except any that an order of spins or orbitals brings, so the crystal may be unstable against one.", "The hull is built from a list of measured and predicted phases of these elements, in the same method. Most of those were relaxed by a learned potential and then loosely by DFT, which in a few left the potential's cell as it was.", "In our tests the cohesive energies of 22 transition metals missed by 0.4 eV per atom on average, and a compound carries its elements' errors in proportion.", "The states at the Fermi level are averaged over about 0.1 eV.", "The formation energy is relative to fcc Sr (ferromagnetic in r²SCAN, unlike the real metal; the moments lower that metal by about 8 meV per Sr atom), fcc Ag and α-Ga.", "Our list of phases has no other structure of this formula, so none was compared."], "structure": {"cell": {"a": 5.791, "c": 4.306}, "sites": [["Sr", "1a", 0, 0, 0], ["Ag", "3g", 0.5, 0, 0.5], ["Ga", "2c", "1/3", "2/3", 0]], "relaxed_in": "r²SCAN", "before_relaxation": {"source": "a calculated one from the Alexandria database", "space_group": "P6/mmm", "cell": {"a": 5.927, "c": 4.265}, "sites": [["Sr", "1a", 0, 0, 0], ["Ag", "3g", 0.5, 0, 0.5], ["Ga", "2c", "1/3", "2/3", 0]]}}, "values": {"formation_energy_eV_per_atom": -0.233, "energy_above_hull_meV_per_atom": 68, "cohesive_energy_eV_per_atom": 2.91, "band_gap_eV": 0.0, "states_at_fermi_level_per_eV_per_atom": 0.42, "unenhanced_sommerfeld_coefficient_mJ_per_K2_per_mol_of_atoms": 0.98, "density_g_per_cm3": 7.31, "volume_Å3_per_atom": 20.84, "magnetic_order": "none", "dimensions_of_bonding": 3, "is_polar": false, "nearest_neighbours_Å": {"Ag–Ga": 2.73, "Sr–Ga": 3.34}, "neighbours": {"Sr": "6 Ga at 3.34 Å, 12 Ag at 3.61 Å and 2 Sr at 4.31 Å", "Ag": "4 Ga at 2.73 Å, 4 Ag at 2.90 Å and 4 Sr at 3.61 Å [icosahedron]", "Ga": "6 Ag at 2.73 Å, 3 Sr at 3.34 Å and 3 Ga at 3.34 Å"}, "lowest_mixture_of_other_formulas": [{"formula": "SrGa2", "space_group": "P6/mmm", "share_of_atoms": 0.5, "formation_energy_eV_per_atom": -0.602, "structure_is_from": "the Materials Project"}, {"formula": "Ag", "share_of_atoms": 0.5}], "energy_above_that_mixture_meV_per_atom": 68}, "notes_on_the_results": {"notes": ["No lower state came from starting with parallel spins."]}, "run_times": {"relaxation_and_ground_state": ["The learned potential PET-MAD, first guess at the structure, which DFT may not use (6 atoms): 11 s on 4 vCPUs (AMD EPYC).", "r²SCAN single point, 5 runs (6 atoms): from 8 s (288 k-points, light settings) to 26 s (972 k-points) on 4 vCPUs (Intel Xeon), summing to 81 s.", "r²SCAN relaxation (6 atoms, 441 k-points, 5 steps): 27 s on 4 vCPUs (Intel Xeon).", "r²SCAN relaxation (6 atoms, 972 k-points, 4 steps): 13 s on 16 vCPUs (Intel Xeon).", "r²SCAN single point with band energies (6 atoms, 441 k-points, bands at 166 k-points): 24 s on 4 vCPUs (Intel Xeon).", "Together these used 13 vCPU-minutes."]}}